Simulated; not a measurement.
{"formula": "Ca4Bi2O", "space_group": "I4/mmm", "property": "refractive index and optical absorption", "method": {"name": "r²SCAN with spin–orbit coupling, by independent particles, with the shift that would give HSE06's gap without the coupling, and without excitons, local fields or phonons", "program": "dft", "known_error": "In our tests it missed 15 measured gaps of compounds of Tl, Pb or Bi by 0.4 eV on average, mostly too low, and eight refractive indices were 4% too high."}, "notes": ["Each transition is smeared by 0.1 eV, which limits how well an onset is placed.", "The remaining notes are on the crystal's structure and ground state.", "Without spin–orbit coupling, the gap in r²SCAN+rVV10 of a compound of Pb, Bi or Po can be far wider than the real one, as it is in PbTe and Bi₂Te₃.", "With spin–orbit coupling a gap in r²SCAN+rVV10 is usually too narrow, so it needn't be nearer the real one than the gap without."], "caution": "Some of these results are doubtful; see the notes after them.", "values": {"refractive_index_at_long_wavelengths": 2.97, "electronic_permittivity": 8.8, "refractive_index_at_589_nm": 3.45, "refractive_index_at_589_nm_by_polarisation": {"across c": 3.41, "along c": 3.56}, "birefringence_at_long_wavelengths": 0.146, "birefringence_at_589_nm": 0.15, "abbe_number": null, "onset_of_direct_absorption_at_1_per_μm_eV": 1.25, "onset_above_band_gap_eV": 0.34, "onset_of_direct_absorption_at_10_per_μm_eV": 1.91, "direct_absorption_at_589_nm_per_μm": 13, "efficiency_of_an_ideal_solar_cell_0.5_μm_thick_by_direct_absorption_percent": 20.6}, "structure": {"cell": {"a": 4.716, "c": 16.418}, "sites": [["Ca", "4c", 0, 0.5, 0], ["Ca", "4e", 0, 0, 0.1631], ["Bi", "4e", 0, 0, 0.3594], ["O", "2a", 0, 0, 0]], "relaxed_in": "r²SCAN+rVV10", "starting_structure": "a calculated one from the Materials Project"}, "ground_state": {"method": "r²SCAN+rVV10", "program": "dft", "energy_above_hull_meV_per_atom": 0, "magnetic_order": "none"}, "notes_on_the_results": {"notes": ["Every transition is moved up by 0.28 eV, which without the coupling would make the least direct gap 1.74 eV, as in HSE06. The coupling narrows r²SCAN's least direct gap by 0.50 eV, to 0.96 eV, which the shift makes 1.24 eV. It narrows r²SCAN's band gap by 0.52 eV, and the same change turns the 1.42 eV in HSE06 into 0.91 eV.", "Some polarisation reaches 1 per μm at 1.24 eV, and at 1.69 eV all of them do, a spread of 0.45 eV. By axis, it is first reached at 1.24 eV across c and 1.69 eV along c.", "Up to 8 eV, the mean ε₂, smoothed, has a peak of 11 at 3.2 eV.", "Light of 589 nm lies above the direct gap, so the index there is the real part of a complex one, which we haven't tested and which can change fast with the wavelength. The mean index doesn't rise from 656 nm to 486, where it is 3.45 and 3.40, so it has no Abbe number.", "Sunlight (AM1.5G) offers 52.1 mA/cm² above the band gap of 0.91 eV, of which a film 500 nm thick on a mirror, with no reflection at its front, absorbs 36.6. With only the radiative loss of a perfect absorber with that gap, a film's efficiency would be 20.6%. That counts only direct absorption. With so indirect a gap a real film also absorbs with a phonon's help, as silicon does, and could be far more efficient.", "Without the coupling, by the same functional and shift, absorption would reach 1 per μm at 1.74 eV, which is 0.32 eV above its band gap of 1.42 eV; the spread between polarisations would be 0.42 eV; at 589 nm the absorption would be 6.7 per μm and the index 3.56; a film's efficiency would be 21.7%."]}, "run_times": {"this_property": ["r²SCAN single point, 2 runs (7 atoms): 7 s (75 k-points) and 9 s (243 k-points) on 4 vCPUs (Intel Xeon).", "r²SCAN single point with band energies, 3 runs (7 atoms, 75 k-points): from 6 s (bands at 6 k-points) to 10 s (bands at 39 k-points) on 4 vCPUs (Intel Xeon), summing to 23 s.", "HSE06 single point with band energies (7 atoms, 147 k-points, bands at 3 k-points): 57 s on 16 vCPUs (AMD EPYC).", "r²SCAN+SOC single point with band energies (7 atoms, 75 k-points, with a search for the band edges): 38 s on 16 vCPUs (Intel Xeon).", "r²SCAN+SOC single point with independent-particle optics (7 atoms, 147 k-points, 3,969-point k-mesh for the optics, 108 empty bands): 11 min on 16 vCPUs (Intel Xeon).", "r²SCAN single point with independent-particle optics (7 atoms, 147 k-points, 3,969-point k-mesh for the optics, 54 empty bands): 71 s on 16 vCPUs (Intel Xeon).", "r²SCAN single point with independent-particle optics (7 atoms, 100 k-points, 54 empty bands): 1.8 min on 4 vCPUs (Intel Xeon).", "Together these used 3.9 vCPU-hours."]}}